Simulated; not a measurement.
{"material": "amorphous Dy₂Zn₂O₅ on GaN", "family": "amorphous insulators on GaN and silicon carbide", "design": {"channel": "GaN", "host": "Zn", "guest": "Dy", "share": 0.5, "nitrogen": 0}, "what": "one cell of amorphous Dy₂Zn₂O₅", "formula": "Dy26Zn26O65", "method": "Quenched from the melt with the learned potential PET-MAD, which also gave the vibrations, and relaxed with its cell in r²SCAN (our DFT code). The gap with vibrations is from one snapshot, so its difference from the gap at rest is noisy. A gap is at Γ. It passes over one filled level for every 20 anions, and up to as many empty ones that are spread over fewer than ten atoms. The optical permittivity is from r²SCAN in VASP.", "check_against_measurements": {"summary": "Barriers for holes were compared with 18 photoemission values from three groups, mostly of simple oxides on GaN. A change of insulator within one group's values was 0.63 eV off, against 1.03 eV for predicting no change, but among the metal oxides alone it was hardly better than predicting no change. Barriers for electrons failed the same check (1.6 eV off, no better than no change), and oxynitrides, the interface's own dipole and the other properties are unchecked.", "properties": {"barrier for holes": {"bar": "missed, with an error in a change of 0.63 eV, where 0.5 was allowed and predicting no change gives 1.03", "least_change_taken_as_resolved": "0.65 eV"}}, "failed": {"barrier for electrons": "an error in a change of 1.63 eV, against a bar of 0.50 and 1.60 for predicting no change"}}, "known_limit": "Against 12 measured cases on GaN and SiC, ten of this method's conduction edges were within about 0.8 eV, as often high as low. MgO's was about 3 eV too low, and that of an oxide of Al and Ti 1.5 eV too high. So a change in the barrier for electrons between insulators was no better than predicting none. Where our DFT code holds a lanthanide's 4f shell in the core, it uses pslibrary's PAW files with an added f projector. That projector was set by agreement with VASP, so a repeat in VASP isn't wholly independent.", "caveats": ["The learned potential treated Dy as Y. DFT has Dy with its 4f shell in the core, so the edges leave out any 4f levels.", "By our own rule, a cell is partly crystallised if its cations' strongest Bragg peak is over half a perfect crystal's. Glassy ones have 0.15 to 0.4 of it, and some lie between.", "The hybrid's gaps of these glasses can miss those of real films by about 2 eV either way. Silica's is 9.9 eV against a measured 8.9 (Afanas'ev and Stesmans, 2000), and MgO's barriers on GaN are 2.3 eV for holes and 0.1 for electrons, against a measured 1.2 and 2.8 (Supardan and colleagues, 2019)."], "quench_ps": 14.7, "partly_crystallised": false, "density_g_cm3": 6.984, "optical_permittivity_zz": 3.811, "gap_ev": {"r2scan": 2.682, "hse06": 3.79, "dielectric_dependent_pbe0": 4.638, "dielectric_dependent_pbe0_with_vibrations": 4.266}, "cations": {"Dy": {"anions_around": 6.115, "median_bond_angstrom": 2.276}, "Zn": {"anions_around": 3.923, "median_bond_angstrom": 1.97}}, "largest_force_left_ev_angstrom": 0.096, "structure_from_learned_potential": {"lattice_angstrom": [[11.938, 0.0, 0.0], [0.0, 11.938, 0.0], [0.0, 0.0, 11.938]], "sites_fractional": [["O", 0.0322, 0.872, 0.0606], ["Dy", 0.4736, 0.7241, 0.8196], ["Zn", 0.6923, 0.9267, 0.0614], ["O", 0.142, 0.7914, 0.8054], ["Dy", 0.3392, 0.5632, 0.2293], ["O", 0.3523, 0.5801, 0.815], ["Zn", 0.5583, 0.1115, 0.0712], ["Zn", 0.2867, 0.2505, 0.4863], ["Zn", 0.0822, 0.0973, 0.8976], ["Zn", 0.3872, 0.9952, 0.9548], ["O", 0.2644, 0.6259, 0.3819], ["Dy", 0.9573, 0.5513, 0.5917], ["O", 0.9183, 0.3725, 0.5325], ["Zn", 0.118, 0.4871, 0.3354], ["O", 0.5271, 0.6142, 0.2167], ["O", 0.9281, 0.1438, 0.9363], ["Dy", 0.5666, 0.5241, 0.0498], ["Dy", 0.9438, 0.8987, 0.2218], ["O", 0.3464, 0.8391, 0.8887], ["Zn", 0.8085, 0.131, 0.0541], ["O", 0.6196, 0.389, 0.179], ["O", 0.3481, 0.3523, 0.608], ["O", 0.1488, 0.1748, 0.02], ["O", 0.429, 0.4462, 0.3524], ["O", 0.4303, 0.2089, 0.4263], ["Zn", 0.8093, 0.3372, 0.4062], ["O", 0.2791, 0.0345, 0.3464], ["O", 0.7142, 0.6401, 0.4117], ["Zn", 0.9954, 0.3951, 0.8518], ["O", 0.2879, 0.953, 0.082], ["O", 0.7911, 0.0208, 0.1731], ["Zn", 0.4626, 0.4611, 0.8246], ["O", 0.6555, 0.3588, 0.4679], ["O", 0.9673, 0.9893, 0.5435], ["O", 0.8879, 0.2406, 0.1526], ["O", 0.6339, 0.0444, 0.7168], ["Zn", 0.01, 0.1179, 0.645], ["Dy", 0.7917, 0.0751, 0.8235], ["Zn", 0.8721, 0.6052, 0.3378], ["O", 0.1869, 0.3816, 0.4403], ["Zn", 0.5779, 0.2155, 0.5069], ["Zn", 0.5661, 0.9183, 0.6496], ["Dy", 0.7766, 0.0179, 0.5515], ["Dy", 0.4611, 0.2895, 0.2562], ["O", 0.0551, 0.8467, 0.3608], ["Dy", 0.6743, 0.8088, 0.3457], ["Dy", 0.7756, 0.3362, 0.6602], ["Zn", 0.9304, 0.8224, 0.9581], ["O", 0.8139, 0.4576, 0.2952], ["O", 0.4296, 0.1638, 0.9897], ["O", 0.8354, 0.378, 0.8225], ["O", 0.8149, 0.9231, 0.3774], ["Dy", 0.1391, 0.7205, 0.4694], ["O", 0.6646, 0.842, 0.5411], ["O", 0.5573, 0.1269, 0.2339], ["Dy", 0.2823, 0.9138, 0.728], ["Dy", 0.8067, 0.4008, 0.1263], ["O", 0.874, 0.7263, 0.2326], ["O", 0.6538, 0.7131, 0.7684], ["O", 0.5067, 0.8658, 0.3081], ["O", 0.9971, 0.5348, 0.7659], ["Dy", 0.2005, 0.8073, 0.0038], ["Dy", 0.4747, 0.8016, 0.133], ["O", 0.3107, 0.7087, 0.119], ["Dy", 0.3018, 0.2955, 0.9982], ["Dy", 0.2169, 0.0853, 0.178], ["O", 0.62, 0.0672, 0.4571], ["O", 0.8534, 0.1654, 0.6652], ["O", 0.1732, 0.5888, 0.6012], ["O", 0.5039, 0.5514, 0.5708], ["Zn", 0.0592, 0.3113, 0.506], ["O", 0.9629, 0.7356, 0.5705], ["Zn", 0.7692, 0.6849, 0.1222], ["O", 0.8373, 0.931, 0.7129], ["Dy", 0.654, 0.6604, 0.5903], ["Dy", 0.1626, 0.608, 0.787], ["O", 0.313, 0.2401, 0.1784], ["Zn", 0.5208, 0.3999, 0.6081], ["Zn", 0.2645, 0.34, 0.7396], ["O", 0.6068, 0.4952, 0.8658], ["O", 0.1582, 0.3605, 0.8503], ["Dy", 0.0082, 0.8633, 0.698], ["O", 0.9751, 0.4153, 0.0229], ["Dy", 0.7854, 0.5613, 0.8383], ["Dy", 0.3228, 0.5107, 0.5099], ["O", 0.4988, 0.6803, 0.9917], ["Dy", 0.5124, 0.1676, 0.8159], ["O", 0.0503, 0.06, 0.2667], ["Dy", 0.1274, 0.0043, 0.442], ["O", 0.1341, 0.1738, 0.5397], ["O", 0.7936, 0.9207, 0.9388], ["O", 0.6741, 0.1493, 0.9556], ["O", 0.8181, 0.1763, 0.3909], ["Zn", 0.7052, 0.0887, 0.3033], ["O", 0.8877, 0.7263, 0.8458], ["O", 0.5931, 0.2747, 0.6702], ["Zn", 0.3317, 0.5976, 0.9885], ["O", 0.3986, 0.3194, 0.8348], ["O", 0.0912, 0.0286, 0.7595], ["O", 0.3882, 0.4577, 0.0584], ["O", 0.7582, 0.5576, 0.0355], ["Zn", 0.9218, 0.8427, 0.462], ["O", 0.6671, 0.7979, 0.1546], ["O", 0.5333, 0.9505, 0.0331], ["Dy", 0.6113, 0.5003, 0.339], ["O", 0.1761, 0.8759, 0.5719], ["O", 0.7781, 0.5353, 0.6477], ["Dy", 0.459, 0.0271, 0.3644], ["O", 0.4374, 0.8318, 0.669], ["Zn", 0.9262, 0.1514, 0.2805], ["O", 0.164, 0.6177, 0.9718], ["Zn", 0.0939, 0.511, 0.0628], ["O", 0.1748, 0.4785, 0.1915], ["Zn", 0.7585, 0.8246, 0.8037], ["Zn", 0.0094, 0.2557, 0.0391], ["O", 0.0131, 0.5791, 0.4104], ["O", 0.3729, 0.057, 0.7926]]}, "structure_after_r2scan": {"lattice_angstrom": [[11.561, -0.265, 0.09], [-0.265, 11.972, -0.424], [0.09, -0.424, 11.988]], "sites_fractional": [["O", 0.0501, 0.898, 0.0762], ["Dy", 0.4637, 0.6803, 0.7905], ["Zn", 0.7087, 0.9147, 0.0618], ["O", 0.0839, 0.8177, 0.8318], ["Dy", 0.3473, 0.5697, 0.2329], ["O", 0.3067, 0.5337, 0.81], ["Zn", 0.5943, 0.1286, 0.0846], ["Zn", 0.2814, 0.2622, 0.5015], ["Zn", 0.1155, 0.1389, 0.8732], ["Zn", 0.4165, 0.0173, 0.9612], ["O", 0.2646, 0.6242, 0.3856], ["Dy", 0.9566, 0.5519, 0.5849], ["O", 0.9102, 0.3757, 0.518], ["Zn", 0.1238, 0.479, 0.3324], ["O", 0.5392, 0.6222, 0.2258], ["O", 0.9563, 0.1498, 0.9351], ["Dy", 0.5737, 0.5553, 0.0528], ["Dy", 0.9451, 0.8946, 0.2301], ["O", 0.2953, 0.7645, 0.8513], ["Zn", 0.8586, 0.1076, 0.0661], ["O", 0.5969, 0.3889, 0.1636], ["O", 0.3446, 0.3715, 0.6194], ["O", 0.175, 0.1819, 0.0224], ["O", 0.4281, 0.4557, 0.3584], ["O", 0.4157, 0.1958, 0.4394], ["Zn", 0.8033, 0.3318, 0.3835], ["O", 0.2815, 0.0022, 0.3282], ["O", 0.7203, 0.6396, 0.4069], ["Zn", 0.9718, 0.3865, 0.8411], ["O", 0.3172, 0.9433, 0.0668], ["O", 0.8029, 0.0091, 0.1787], ["Zn", 0.4275, 0.4418, 0.8711], ["O", 0.6368, 0.3425, 0.4256], ["O", 0.961, 0.9844, 0.5364], ["O", 0.9178, 0.2452, 0.1665], ["O", 0.6311, 0.0656, 0.7369], ["Zn", 0.0325, 0.1601, 0.6671], ["Dy", 0.7991, 0.1038, 0.8355], ["Zn", 0.8757, 0.5937, 0.3129], ["O", 0.1835, 0.3869, 0.4439], ["Zn", 0.5671, 0.2212, 0.5125], ["Zn", 0.5723, 0.9223, 0.6762], ["Dy", 0.7753, 0.0199, 0.5601], ["Dy", 0.4764, 0.2823, 0.2888], ["O", 0.0495, 0.8395, 0.3642], ["Dy", 0.6763, 0.7729, 0.2941], ["Dy", 0.7729, 0.332, 0.6487], ["Zn", 0.9579, 0.8598, 0.9429], ["O", 0.8077, 0.4437, 0.2709], ["O", 0.4743, 0.1816, 0.9874], ["O", 0.8038, 0.37, 0.8191], ["O", 0.7979, 0.9069, 0.3697], ["Dy", 0.1334, 0.7222, 0.4662], ["O", 0.6769, 0.8526, 0.567], ["O", 0.571, 0.1231, 0.2473], ["Dy", 0.2788, 0.8998, 0.7362], ["Dy", 0.7865, 0.364, 0.093], ["O", 0.8645, 0.7166, 0.2158], ["O", 0.6605, 0.7141, 0.7724], ["O", 0.524, 0.8685, 0.2822], ["O", 0.9785, 0.5347, 0.7674], ["Dy", 0.1949, 0.8032, 0.0126], ["Dy", 0.4694, 0.8204, 0.1113], ["O", 0.305, 0.7127, 0.1301], ["Dy", 0.3323, 0.2895, 0.0371], ["Dy", 0.217, 0.065, 0.1749], ["O", 0.6168, 0.0703, 0.4723], ["O", 0.8616, 0.1726, 0.6711], ["O", 0.1615, 0.6054, 0.6057], ["O", 0.495, 0.5793, 0.6085], ["Zn", 0.0471, 0.304, 0.4925], ["O", 0.9474, 0.7361, 0.5723], ["Zn", 0.8139, 0.6842, 0.0643], ["O", 0.8347, 0.9443, 0.7297], ["Dy", 0.6678, 0.6742, 0.5878], ["Dy", 0.1442, 0.6329, 0.7928], ["O", 0.3313, 0.2142, 0.1964], ["Zn", 0.5107, 0.4327, 0.6621], ["Zn", 0.2415, 0.3611, 0.7471], ["O", 0.5726, 0.5054, 0.8367], ["O", 0.0936, 0.2918, 0.7764], ["Dy", 0.0053, 0.8928, 0.6839], ["O", 0.9754, 0.4038, 0.0088], ["Dy", 0.7741, 0.5596, 0.8309], ["Dy", 0.3219, 0.5188, 0.5166], ["O", 0.4767, 0.683, 0.9733], ["Dy", 0.4951, 0.1815, 0.8022], ["O", 0.0569, 0.0553, 0.2809], ["Dy", 0.1318, 0.0023, 0.445], ["O", 0.1311, 0.1793, 0.5282], ["O", 0.816, 0.9512, 0.9451], ["O", 0.7278, 0.1917, 0.007], ["O", 0.827, 0.1733, 0.3997], ["Zn", 0.7156, 0.0693, 0.3171], ["O", 0.8566, 0.7222, 0.915], ["O", 0.5816, 0.2912, 0.6652], ["Zn", 0.3165, 0.6046, 0.9862], ["O", 0.352, 0.2983, 0.8482], ["O", 0.1168, 0.0434, 0.742], ["O", 0.3908, 0.4717, 0.0432], ["O", 0.756, 0.5292, 0.0203], ["Zn", 0.902, 0.8328, 0.4605], ["O", 0.6653, 0.7664, 0.1055], ["O", 0.5567, 0.9662, 0.0294], ["Dy", 0.6214, 0.4941, 0.3273], ["O", 0.1819, 0.877, 0.5731], ["O", 0.7713, 0.5295, 0.641], ["Dy", 0.4643, 0.0187, 0.3637], ["O", 0.4428, 0.8259, 0.6859], ["Zn", 0.9432, 0.1599, 0.2894], ["O", 0.143, 0.6196, 0.9787], ["Zn", 0.0903, 0.5063, 0.0692], ["O", 0.1838, 0.463, 0.1849], ["Zn", 0.7629, 0.8324, 0.825], ["Zn", 0.0338, 0.2625, 0.0485], ["O", 0.0103, 0.5749, 0.3999], ["O", 0.3764, 0.0404, 0.8097]]}, "run_times": ["r²SCAN and HSE06 on the channel's crystal in our DFT code (4 atoms): 11 s on 16 vCPUs (Intel Xeon).", "melt, quench and vibrations of the glass with PET-MAD, 6 runs (117 atoms): 1,708 to 1,811 s each on 4 vCPUs (AMD EPYC).", "r²SCAN relaxation of the glass in our DFT code, 6 runs (117 atoms): 115 to 1,409 s each on 16 vCPUs (AMD EPYC).", "levels of the glass in our DFT code, once with HSE06 and twice with dielectric-dependent PBE0, 6 runs (117 atoms): 348 to 911 s each on 16 vCPUs (AMD EPYC, Intel Xeon).", "melt and quench of the insulator on the channel with PET-MAD, 10 runs (294 atoms): 773 to 1,813 s each on 16 vCPUs (AMD EPYC, Intel Xeon).", "r²SCAN relaxation of the stack in our DFT code, 10 runs (384 atoms): 349 to 918 s each on 16 vCPUs (AMD EPYC)."]}